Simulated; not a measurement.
{"formula": "NiPt3", "space_group": "C2/m", "property": "electric field gradients and quadrupole couplings", "method": {"name": "r²SCAN", "program": "our DFT code", "known_error": "These runs use our DFT code's usual PAW data, as the ground state did."}, "notes": ["The gradients are for atoms at rest. Vzz is the tensor's principal value of largest size. A coupling is the size of eQVzz/h, for the isotope's tabulated quadrupole moment Q (Stone, IAEA, INDC(NDS)-0833, 2021). A site's number counts its element's sites in the structure's order.", "Spin–orbit coupling is left out, which can move the gradients at and beside Pt. In our tests it moved some heavy elements' by next to nothing, and Bi's in Bi₂Se₃ by over half.", "The gradients are those of the magnetic state, whose order, uneven filling of the orbitals or slight distortion can give a site a gradient or an asymmetry that the structure's symmetry forbids. Where it makes a site's atoms differ, the largest is given. An NQR line leaves out the hyperfine field of that order, which would split it.", "The remaining notes are on the crystal's structure and ground state.", "r²SCAN can give a metal moments that are too large, or that the real one lacks, and can choose the wrong order."], "caution": "Some of these results are doubtful; see the notes after them.", "values": {"sites": {"Ni": {"Vzz_1e21_V_per_m2": 2.67, "asymmetry": 0.06, "isotope": "61Ni", "quadrupole_coupling_size_MHz": 10.5, "highest_NQR_line_MHz": 5.23}, "Pt1": {"Vzz_1e21_V_per_m2": 2.27, "asymmetry": 0.58, "Vzz_axis": "along c"}, "Pt2": {"Vzz_1e21_V_per_m2": 1.25, "asymmetry": 0.63, "Vzz_axis": "along its bonds to Ni and Pt"}}}, "structure": {"cell": {"a": 9.074, "b": 2.738, "c": 4.728, "beta": 101.22}, "sites": [["Ni", "2a", 0, 0, 0], ["Pt", "2d", 0, 0.5, 0.5], ["Pt", "4i", 0.2587, 0, 0.7576]], "relaxed_in": "r²SCAN", "starting_structure": "a calculated one from the Alexandria database"}, "ground_state": {"method": "r²SCAN", "program": "our DFT code", "energy_above_hull_meV_per_atom": 22, "magnetic_order": "ferromagnetic"}, "notes_on_the_results": {"notes": ["By Löwdin's projections in our DFT code, Pt1's d orbitals hold 9.03 electrons, and dxy + dx²−y² − (dxz + dyz)/2 − dz² is −0.09, with z along the axis of Vzz; Pt2's d orbitals hold 8.97 electrons, and dxy + dx²−y² − (dxz + dyz)/2 − dz² is −0.01, with z along the axis of Vzz. These counts move charge from anions to cations, so they compare only between sites with like neighbours, and to about 0.03 electron. A positive imbalance makes Vzz more positive, but uneven p orbitals, which aren't counted, often outweigh it.", "The gradient at Pt1 and Pt2 is what is left of large parts that cancel.", "The gradient at Ni is less sure than the known error says. In our repeats of gradients over 0.3 × 10²¹ V/m² that passed our other checks, our DFT code's and VASP's sizes differed by over a quarter at 17 of 48 sites of Ni, against 4% of the sites of most other elements.", "At Ni, a coarser mesh of k-points may change the gradient by up to a quarter, or by 0.04 × 10²¹ V/m² where it is small.", "We haven't compared a gradient at Pt1 and Pt2 with measurement, so the known error doesn't cover it.", "The remaining notes are on the crystal's structure and ground state.", "Another structure of this formula, one built by analogy with a form of CoPt₃, in space group R-3m, lies 19 meV per atom below the crystal."]}, "run_times": {"this_property": ["Our DFT code, r²SCAN single point with electric field gradients (4 atoms, 19,000 k-points, spin-polarised): 3.5 min on 16 vCPUs (Intel Xeon).", "Our DFT code, r²SCAN single point with electric field gradients on a coarser k-mesh as a check (4 atoms, 7,290 k-points, spin-polarised): 76 s on 16 vCPUs (Intel Xeon).", "Our DFT code, r²SCAN single point (4 atoms, 4,320 k-points, spin-polarised): 79 s on 16 vCPUs (AMD EPYC).", "Together these used 98 vCPU-minutes."]}}